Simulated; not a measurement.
{"formula": "LiYbW2O8", "space_group": "P2/c", "property": "formation and cohesive energy", "units": {"formation energy": "eV per atom", "cohesive energy": "eV per atom"}, "notes": ["These energies are for 0 K, without zero-point motion, and without spin–orbit coupling unless their method names it.", "The starting structure is a calculated one from the Materials Project, with 24 atoms in the primitive cell.", "The ground states with a U are in PBE+U (U = 6.2 eV on W).", "Each ground state has the lowest of a few collinear magnetic orders, which needn't be the real crystal's.", "A method without structure_from relaxed the crystal itself. Its time sums all of its runs on this crystal, with any search of magnetic orders. A method with structure_from starts from that ground state, whose runs its time leaves out, and so does one with relaxed_again_from, which then relaxes the crystal by its own method. Runs on elements and free atoms, which many crystals share, are mostly left out too. Machines differ, so like runs' times can differ severalfold. K-points are counted before symmetry."], "notes_on_several_methods": [{"methods": ["LDA", "PBE", "PBEsol", "revPBE", "RPBE", "PBE+D3", "revPBE+D3"], "note": "The ground state's runs didn't search the filling of the open d or f shell, so a state of lower energy, perhaps with a gap, may have been missed."}, {"methods": ["r²SCAN", "r²SCAN+D3", "r²SCAN+D4", "r²SCAN+rVV10", "r²SCAN+rVV10, corrected for spin–orbit coupling", "r²SCAN, corrected for spin–orbit coupling"], "note": "r²SCAN binds trivalent Yb too weakly, by about 0.6 eV for each Yb atom beyond its usual error, and a compound of divalent Yb too weakly as well, in our tests against measurement. It also puts Yb's filled 4f levels too high, which narrows the gap of a compound of divalent Yb or closes it."}], "calculated": {"the local density approximation": [{"method": "LDA", "program": "dft", "notes": ["Its PAW files were made for PBE, and in tests two programs' LDA formation energies typically differed by 0.01 eV per atom, and by 0.02 in oxides."], "values": {"formation energy": -2.705}, "magnetic_order": "ferromagnetic", "vCPU_hours": 9.6, "longest_run": "LDA single point (96 atoms, 108 k-points, spin-polarised): 9.4 min on 32 vCPUs (AMD EPYC)"}], "GGAs": [{"method": "BLYP", "program": "dft", "values": {"formation energy": -2.558}, "magnetic_order": "antiferromagnetic, undecided", "vCPU_hours": 11, "longest_run": "BLYP relaxation (48 atoms, 36 k-points, spin-polarised, 7 steps): 6.3 min on 16 vCPUs (AMD EPYC)"}, {"method": "PBE", "program": "dft", "values": {"formation energy": -2.398}, "magnetic_order": "ferromagnetic", "vCPU_hours": 6.5, "longest_run": "PBE relaxation (24 atoms, 120 k-points, spin-polarised, 7 steps): 6.0 min on 16 vCPUs (Intel Xeon)"}, {"method": "PBEsol", "program": "dft", "values": {"formation energy": -2.45}, "magnetic_order": "ferromagnetic", "vCPU_hours": 54, "longest_run": "PBEsol single point (96 atoms, 128 k-points, spin-polarised): 87 min on 32 vCPUs (Intel Xeon)"}, {"method": "revPBE", "program": "dft", "values": {"formation energy": -2.257}, "magnetic_order": "ferromagnetic", "vCPU_hours": 11, "longest_run": "revPBE relaxation (24 atoms, 120 k-points, spin-polarised, 12 steps): 9.4 min on 16 vCPUs (Intel Xeon)"}, {"method": "RPBE", "program": "dft", "values": {"formation energy": -2.252}, "magnetic_order": "ferromagnetic", "vCPU_hours": 9.0, "longest_run": "RPBE single point (48 atoms, 160 k-points, spin-polarised): 5.2 min on 16 vCPUs (AMD EPYC)"}], "GGAs with dispersion forces": [{"method": "PBE+D3", "program": "dft", "values": {"formation energy": -2.428}, "magnetic_order": "ferromagnetic", "vCPU_hours": 6.1, "longest_run": "PBE+D3 single point (48 atoms, 180 k-points, spin-polarised): 2.8 min on 16 vCPUs (AMD EPYC)"}, {"method": "revPBE+D3", "program": "dft", "values": {"formation energy": -2.325}, "magnetic_order": "ferromagnetic", "vCPU_hours": 7.0, "longest_run": "revPBE+D3 relaxation (24 atoms, 120 k-points, spin-polarised, 9 steps): 2.6 min on 16 vCPUs (AMD EPYC)"}], "meta-GGAs": [{"method": "r²SCAN", "program": "dft", "values": {"formation energy": -2.651, "cohesive energy": 6.17}, "magnetic_order": "ferromagnetic, undecided", "vCPU_hours": 30, "longest_run": "r²SCAN relaxation (48 atoms, 36 k-points, spin-polarised, 9 steps): 20 min on 32 vCPUs (AMD EPYC)"}, {"method": "r²SCAN+D3", "program": "dft", "values": {"formation energy": -2.668}, "magnetic_order": "ferromagnetic, undecided", "vCPU_hours": 44, "longest_run": "r²SCAN+D3 relaxation (48 atoms, 36 k-points, spin-polarised, 17 steps): 34 min on 32 vCPUs (AMD EPYC)"}, {"method": "r²SCAN+D4", "program": "dft", "values": {"formation energy": -2.682}, "magnetic_order": "antiferromagnetic, undecided", "vCPU_hours": 19, "longest_run": "r²SCAN+D4 relaxation (48 atoms, 36 k-points, spin-polarised, 9 steps): 10 min on 16 vCPUs (AMD EPYC)"}, {"method": "r²SCAN+rVV10", "program": "dft", "values": {"formation energy": -2.69, "cohesive energy": 6.31}, "magnetic_order": "antiferromagnetic, undecided", "vCPU_hours": 26, "longest_run": "r²SCAN+rVV10 relaxation (48 atoms, 40 k-points, spin-polarised, 14 steps): 17 min on 16 vCPUs (AMD EPYC)"}, {"method": "r²SCAN+rVV10, corrected for spin–orbit coupling", "program": "dft", "structure_from": "r²SCAN+rVV10", "spin_orbit_shift_from": {"formation energy": "r²SCAN+rVV10+SOC"}, "values": {"formation energy": -2.69}, "vCPU_hours": 45, "longest_run": "r²SCAN+rVV10+SOC single point with band energies, with its SCF unconverged (48 atoms, 30 k-points, bands at 14 k-points): 65 min on 16 vCPUs (AMD EPYC)"}, {"method": "r²SCAN, corrected for spin–orbit coupling", "program": "dft", "structure_from": "r²SCAN", "spin_orbit_shift_from": {"formation energy": "r²SCAN+SOC"}, "values": {"formation energy": -2.652}, "vCPU_hours": 8.8, "longest_run": "r²SCAN+SOC single point with band energies (24 atoms, 50 k-points, with a search for the band edges over many further k-points): 21 min on 16 vCPUs (AMD EPYC)"}], "functionals with a Hubbard U": [{"method": "PBE+U", "program": "dft", "is_fitted_to_such_measurements": true, "notes": ["PBE binds trivalent Yb too weakly, by about 1 eV for each Yb atom beyond its usual error, in our tests against measurement. It also puts Yb's filled 4f levels too high, which narrows the gap of a compound of divalent Yb or closes it.", "The reference energies of O₂, F₂, Cl₂ and each metal with a U, and most values of U, were fitted to measured formation enthalpies, which may have included this crystal's."], "values": {"formation energy": -2.517}, "magnetic_order": "ferromagnetic", "vCPU_hours": 12, "longest_run": "PBE+U single point (48 atoms, 36 k-points, spin-polarised, light settings): 10 min on 16 vCPUs (Intel Xeon)"}], "hybrid functionals": [{"method": "B3LYP", "program": "dft", "values": {"formation energy": -2.666}, "magnetic_order": "ferromagnetic, undecided", "vCPU_hours": 149, "longest_run": "B3LYP relaxation (48 atoms, 8 k-points, spin-polarised, 11 steps): 2.2 h on 32 vCPUs (AMD EPYC)"}, {"method": "HSE06", "program": "dft", "values": {"formation energy": -2.492}, "magnetic_order": "ferromagnetic, undecided", "vCPU_hours": 105, "longest_run": "HSE06 relaxation (48 atoms, 8 k-points, spin-polarised, 8 steps): 96 min on 32 vCPUs (AMD EPYC)"}, {"method": "HSE06+D3", "program": "dft", "values": {"formation energy": -2.498}, "magnetic_order": "antiferromagnetic, undecided", "vCPU_hours": 162, "longest_run": "HSE06+D3 relaxation (48 atoms, 12 k-points, spin-polarised, 8 steps): 2.1 h on 32 vCPUs (Intel Xeon)"}, {"method": "HSEsol", "program": "dft", "values": {"formation energy": -2.553}, "magnetic_order": "ferromagnetic, undecided", "vCPU_hours": 122, "longest_run": "HSEsol relaxation (48 atoms, 8 k-points, spin-polarised, 8 steps): 93 min on 32 vCPUs (AMD EPYC)"}, {"method": "PBE0", "program": "dft", "values": {"formation energy": -2.504}, "magnetic_order": "ferromagnetic, undecided", "vCPU_hours": 104, "longest_run": "PBE0 relaxation (48 atoms, 8 k-points, spin-polarised, 8 steps): 84 min on 32 vCPUs (AMD EPYC)"}, {"method": "r²SCAN0", "program": "dft", "values": {"formation energy": -2.68}, "magnetic_order": "ferromagnetic, undecided", "vCPU_hours": 110, "longest_run": "r²SCAN0 relaxation (48 atoms, 8 k-points, spin-polarised, 8 steps): 1.7 h on 32 vCPUs (Intel Xeon)"}, {"method": "r²SCANh", "program": "dft", "values": {"formation energy": -2.665}, "magnetic_order": "ferromagnetic, undecided", "vCPU_hours": 69, "longest_run": "r²SCANh relaxation (48 atoms, 8 k-points, spin-polarised, 6 steps): 30 min on 32 vCPUs (AMD EPYC)"}, {"method": "HSE06, corrected for spin–orbit coupling", "program": "dft", "structure_from": "HSE06", "spin_orbit_shift_from": {"formation energy": "r²SCAN+SOC"}, "values": {"formation energy": -2.493}, "vCPU_hours": 18, "longest_run": "r²SCAN+SOC single point with band energies (24 atoms, 50 k-points, bands at 21 k-points): 35 min on 16 vCPUs (Intel Xeon)"}]}}